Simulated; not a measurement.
{"material": "amorphous Mo₆₈Ni₁₈P₁₄", "family": "amorphous metals", "design": {"base": "Mo", "second": "P", "second_percent": 14, "third": "Ni", "third_percent": 18, "fourth": null, "fourth_percent": 0}, "nominal_atomic_percent": {"Mo": 68.0, "Ni": 18.0, "P": 14.0}, "method": "One cell of this glass, which learned potentials quenched from the melt and DFT then relaxed. One cell's values scatter about the glass's. So fast a quench leaves more disorder than a real glass has, and the composition may really crystallise or unmix. VASP then calculated the cells in r²SCAN at one k-point, without spin. A cell counts as relaxed if no force is over 0.15 eV/Å. For the moduli, our DFT code relaxed the atoms of this cell further, to a tolerance of 0.01 eV/Å, in r²SCAN at one k-point, at VASP's volume and with spin treated as in VASP. Atoms moved by up to 0.69 Å, so the moduli are of a slightly different structure from the other values'. Our DFT code then relaxed the atoms again under each of six strains, at ±1%. A cell gives no moduli if an atom then moves by over 0.15 Å. One k-point is coarse for a metal, so a finer mesh could move the moduli either way. The moduli are Voigt's averages, an upper bound. Neighbours are counted within the mean of their solid-angle shells (but within 0.4 Å of the sum of their covalent radii for a pair of B or P with B, Si, P or Ge), and their means are over the atoms. The mean bond length averages each kind of bond's median. The formation energy is from the elements' crystals and molecules, whose runs had their own cutoff and k-meshes, with no correction.", "check_against_measurements": {"summary": "Against measurements on amorphous metals, this method's mean error, and its root-mean-square error in a change, were: density 3% high and 9% (31 cases); Young's modulus 9% low and 17% (58 cases, and 2 with no value). Over amorphous materials of all sorts, they were 1% high and 2% for 50 bond lengths, and 1% high and 13% for 53 coordination numbers. No formation energy or thermal conductivity was compared. Magnetisations were compared almost only for alloys rich in Fe, Co and Ni. The spins start parallel, so a dilute alloy can keep a moment here and really be no ferromagnet, as Co₄₅Y₅₅ did, with 0.12 T. Moduli for which DFT relaxed the atoms under strain, as here, weren't compared with measurements. In those that were, a learned potential proposed how the atoms shift, which relaxes them less fully, and so gives stiffer values. So this record's method is probably further below measured moduli, on average, than that comparison shows.", "properties": {"density": {"bar": "missed, with an error in a change of 9%, against a bar of 5.5% and 80% for predicting no change", "least_change_taken_as_resolved": "10%"}, "Young's modulus": {"bar": "unchecked", "least_change_taken_as_resolved": "22%"}}}, "atoms_in_the_cell": {"Mo": 68, "Ni": 18, "P": 14}, "density_g_per_cm3": 9.25, "youngs_modulus_gpa": 146.323, "mean_coordination": 12.4, "mean_bond_length_angstrom": 2.746, "formation_energy_ev_per_atom": -0.002, "bulk_modulus_gpa": 236.337, "shear_modulus_gpa": 52.377, "failures": [], "structure_from_the_learned_potential": {"cubic_cell_side_angstrom": 11.3, "positions_angstrom": {"Mo": [[0.359, 9.603, 1.722], [7.013, 10.821, 1.137], [9.193, 5.03, 8.85], [6.047, 8.554, 5.305], [3.742, 3.755, 3.873], [5.834, 5.906, 0.476], [4.591, 3.218, 8.374], [0.92, 2.745, 4.345], [2.283, 0.322, 6.54], [5.322, 10.966, 5.53], [6.944, 9.655, 7.606], [2.621, 2.453, 2.01], [8.276, 9.272, 10.221], [4.473, 4.899, 6.283], [0.171, 0.904, 2.565], [7.887, 6.653, 10.676], [6.741, 6.173, 5.727], [3.2, 9.241, 5.262], [10.287, 7.323, 9.697], [8.081, 3.806, 2.267], [3.344, 1.783, 10.776], [3.414, 5.295, 1.346], [4.39, 10.263, 11.012], [9.633, 9.447, 7.74], [10.819, 5.318, 4.653], [5.69, 8.123, 9.665], [0.809, 7.082, 0.403], [9.623, 9.871, 3.24], [2.226, 6.844, 6.994], [1.074, 9.438, 7.166], [3.882, 6.128, 9.393], [2.376, 7.762, 2.559], [5.877, 1.396, 3.394], [0.763, 5.402, 9.456], [2.068, 8.004, 9.209], [11.05, 9.741, 10.284], [11.074, 0.412, 8.297], [1.544, 2.421, 8.836], [7.047, 3.755, 6.948], [9.334, 8.311, 0.936], [4.945, 2.107, 5.839], [0.145, 4.398, 7.11], [5.95, 1.577, 10.591], [1.341, 5.158, 2.768], [0.887, 7.524, 4.747], [10.426, 7.067, 2.778], [4.772, 7.462, 7.236], [7.459, 8.168, 3.114], [2.207, 10.925, 9.487], [10.875, 6.985, 7.213], [3.769, 6.635, 4.445], [0.943, 3.584, 0.441], [8.851, 0.606, 9.72], [4.284, 9.978, 7.905], [6.38, 1.011, 7.908], [4.823, 9.848, 2.764], [10.1, 5.188, 0.644], [5.426, 3.255, 1.644], [6.304, 5.321, 8.847], [10.312, 0.631, 5.341], [7.948, 7.215, 7.865], [8.755, 1.103, 3.103], [0.388, 0.85, 11.072], [10.435, 2.951, 9.74], [3.119, 0.88, 4.007], [6.743, 3.576, 4.43], [9.392, 2.56, 7.278], [5.92, 5.635, 3.176]], "Ni": [[9.343, 3.186, 4.63], [1.992, 5.018, 5.287], [9.154, 7.657, 5.295], [9.034, 5.239, 6.311], [9.818, 2.263, 0.851], [8.212, 10.147, 5.395], [0.86, 10.346, 4.491], [7.655, 1.396, 5.523], [9.598, 11.02, 0.834], [4.884, 3.991, 10.661], [3.734, 7.737, 0.17], [8.457, 5.706, 3.974], [7.555, 3.912, 10.933], [2.386, 11.233, 1.133], [2.561, 4.539, 7.855], [2.631, 2.87, 6.208], [6.203, 8.494, 0.77], [4.583, 0.807, 1.432]], "P": [[2.391, 10.119, 3.023], [4.796, 7.488, 2.171], [2.075, 9.236, 0.022], [0.483, 2.068, 6.614], [7.661, 1.843, 0.922], [3.861, 1.006, 8.315], [10.557, 3.406, 2.599], [7.072, 10.544, 3.605], [8.621, 0.245, 7.162], [7.71, 2.826, 9.102], [8.109, 6.2, 1.806], [10.536, 9.288, 5.504], [2.754, 4.138, 10.231], [6.323, 10.637, 9.758]]}}, "structure_relaxed_by_dft": {"cubic_cell_side_angstrom": 11.289, "positions_angstrom": {"Mo": [[0.395, 9.604, 1.736], [7.011, 10.779, 1.048], [9.136, 5.048, 8.801], [6.108, 8.525, 5.325], [3.75, 3.768, 3.902], [5.752, 5.907, 0.39], [4.492, 3.182, 8.36], [0.982, 2.703, 4.22], [2.28, 0.349, 6.468], [5.374, 10.981, 5.493], [6.935, 9.658, 7.64], [2.925, 2.667, 1.843], [8.234, 9.303, 10.21], [4.458, 4.853, 6.338], [0.215, 0.884, 2.553], [7.872, 6.691, 10.645], [6.752, 6.135, 5.708], [3.249, 9.258, 5.248], [10.246, 7.346, 9.652], [8.135, 3.841, 2.315], [3.309, 1.64, 10.657], [3.348, 5.359, 1.345], [4.399, 10.185, 11.183], [9.58, 9.455, 7.742], [10.82, 5.299, 4.675], [5.651, 8.113, 9.657], [0.796, 7.11, 0.415], [9.625, 9.756, 3.264], [2.268, 6.911, 6.976], [1.048, 9.482, 7.13], [3.847, 6.048, 9.46], [2.395, 7.785, 2.642], [6.014, 1.423, 3.342], [0.747, 5.394, 9.499], [2.009, 7.942, 9.25], [11.038, 9.704, 10.242], [11.046, 0.427, 8.276], [1.532, 2.393, 8.747], [6.986, 3.703, 7.015], [9.321, 8.3, 0.908], [4.935, 2.117, 5.806], [0.183, 4.411, 7.105], [5.973, 1.572, 10.63], [1.311, 5.227, 2.731], [0.873, 7.515, 4.719], [10.359, 7.073, 2.802], [4.79, 7.401, 7.262], [7.437, 8.085, 3.12], [2.182, 10.851, 9.367], [10.844, 6.994, 7.176], [3.785, 6.607, 4.461], [0.886, 3.404, 0.499], [8.904, 0.687, 9.774], [4.184, 9.877, 7.693], [6.306, 0.989, 7.916], [4.865, 9.818, 2.771], [10.088, 5.151, 0.557], [5.555, 3.323, 1.653], [6.251, 5.217, 8.971], [10.325, 0.547, 5.397], [7.911, 7.19, 7.83], [8.759, 0.983, 3.122], [0.358, 0.873, 11.042], [10.406, 3.013, 9.725], [3.1, 0.944, 3.916], [6.758, 3.612, 4.46], [9.411, 2.598, 7.245], [5.936, 5.68, 3.152]], "Ni": [[9.406, 3.11, 4.587], [1.984, 5.062, 5.248], [8.994, 7.729, 5.324], [9.006, 5.134, 6.28], [9.755, 2.234, 0.882], [8.162, 10.243, 5.434], [0.915, 10.353, 4.47], [7.615, 1.476, 5.566], [9.614, 10.986, 0.818], [4.756, 3.87, 10.707], [3.633, 7.691, 0.132], [8.477, 5.711, 3.975], [7.681, 3.936, 10.97], [2.333, 0.094, 1.153], [2.524, 4.577, 7.852], [2.593, 2.877, 6.196], [6.274, 8.45, 0.78], [4.619, 0.792, 1.457]], "P": [[2.454, 10.16, 2.973], [4.779, 7.489, 2.121], [2.071, 9.283, 0.006], [0.456, 2.096, 6.524], [7.584, 1.85, 1.07], [3.873, 0.904, 8.286], [10.591, 3.512, 2.557], [7.091, 10.451, 3.579], [8.58, 0.291, 7.196], [7.708, 2.813, 9.136], [8.092, 6.168, 1.744], [10.521, 9.264, 5.504], [2.674, 4.052, 10.237], [6.221, 10.605, 9.791]]}}, "run_times": ["tight r²SCAN relaxation in our DFT code, 6 runs (100 atoms): 30 to 172 s each on 16 vCPUs (AMD EPYC, Intel Xeon).", "r²SCAN relaxations in our DFT code at a strain of each sign, 22 runs (100 atoms): 63 to 214 s each on 16 vCPUs (AMD EPYC, Intel Xeon)."]}